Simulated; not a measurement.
{"formula": "RhIrB", "space_group": "P2_1/m", "property": "plasma frequency and Fermi velocity", "method": {"name": "r²SCAN", "program": "The DFT code and BoltzTraP2 26.3.1", "known_error": "In our tests on 28 metals, its plasma frequencies missed the measured ones by 13% in the median and were mostly too high, most of all in the magnets Fe and FeSn, at 1.7 and 2.6 times the measured."}, "notes": ["BoltzTraP2 interpolated the bands from 774 irreducible k-points. The sums over the Fermi surface are at 300 K, without spin–orbit coupling. The plasma frequency is Drude's, unscreened. All electrons are taken to have one mean free path λ, which isn't calculated. Correlations that make electrons heavier are left out."], "structure": {"cell": {"a": 4.664, "b": 2.804, "c": 5.595, "beta": 104.64}, "sites": [["Rh", "2e", 0.2322, 0.25, 0.4469], ["Ir", "2e", 0.2322, 0.25, 0.9613], ["B", "2e", 0.6045, 0.25, 0.2717]], "relaxed_in": "r²SCAN", "starting_structure": "a calculated one from the Alexandria database"}, "values": {"plasma_frequency_eV": 6.04, "rms_fermi_velocity_1e5_m_per_s": 5.41, "resistivity_times_mean_free_path_1e-16_ohm_m2": 7.7, "lowest_plasma_frequency_eV": 4.73, "highest_plasma_frequency_eV": 7.43, "resistivity_times_mean_free_path_along_best_axis_1e-16_ohm_m2": 5.41, "resistivity_times_mean_free_path_along_worst_axis_1e-16_ohm_m2": 11.3}, "ground_state": {"method": "r²SCAN", "program": "dft", "energy_above_hull_meV_per_atom": 17, "magnetic_order": "none"}, "notes_on_the_results": {"notes": ["The plasma frequency is 7.43 eV along b, 5.66 at 3° from c and 4.73 at 3° from the normal to the bc plane, with a root mean square of 6.04. On their own k-mesh, these sums have 0.56 states per eV and atom at the Fermi level.", "The resistivity times λ is 5.41 × 10⁻¹⁶ Ω m² along b, 8.63 at 10° from c and 11.3 at 10° from the normal to the bc plane, with a harmonic mean of 7.70."]}, "run_times": {"this_property": ["r²SCAN single point with band energies, 2 runs (6 atoms, 588 k-points): 16 s (bands at 285 k-points) and 18 s (bands at 320 k-points) on 4 vCPUs (AMD EPYC).", "r²SCAN single point with band energies (6 atoms, 588 k-points, bands at 774 k-points): 8 s on 16 vCPUs (AMD EPYC).", "BoltzTraP2, band interpolation and Boltzmann transport, 2 runs (6 atoms, 8 bands): 15 s (774 irreducible k-points) and 16 s (285 irreducible k-points) on 4 vCPUs (AMD EPYC).", "Together these used 6.5 vCPU-minutes."]}}